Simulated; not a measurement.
{"formula": "RbCu2SnF8", "space_group": "P-1", "property": "band gap", "method": {"name": "HSE06, without phonons or spin–orbit coupling", "program": "dft", "known_error": "In our tests on 44 magnetic insulators of 3d metals, HSE06 missed the measured gap, mostly an edge of absorption, by 0.7 eV on average, and was usually too wide."}, "notes": ["The least direct gap is taken within one spin.", "HSE06 with spin–orbit coupling isn't set up here for magnets.", "Spin–orbit coupling, which is left out, may change this gap.", "Coordinates of k are in the reciprocal axes of the conventional cell.", "The remaining notes are on the crystal's structure and ground state.", "Without a U, r²SCAN can turn an insulating oxide or halide with moments into a metal.", "r²SCAN can give a metal moments that are too large, or that the real one lacks, and can choose the wrong order."], "caution": "The crystal's structure or ground state is in some doubt; see the notes after the results.", "structure": {"cell": {"a": 4.974, "b": 5.328, "c": 7.756, "alpha": 72.83, "beta": 75.24, "gamma": 76.78}, "sites": [["Rb", "1a", 0, 0, 0], ["Cu", "2i", 0.4324, 0.4734, 0.2108], ["Sn", "1b", 0, 0, 0.5], ["F", "2i", 0.1565, 0.7491, 0.7084], ["F", "2i", 0.2466, 0.7932, 0.3263], ["F", "2i", 0.2841, 0.2339, 0.4488], ["F", "2i", 0.4238, 0.2861, 0.021]], "relaxed_in": "r²SCAN", "starting_structure": "a calculated one from the Alexandria database"}, "values": {"band_gap_eV": 0.44, "gap_type": "indirect", "valence_top_at": "zone-boundary point k = (0.5, 0, 0)", "conduction_bottom_at": "zone-boundary point k = (0.5, 0.5, 0)", "least_direct_gap_eV": 0.49, "least_direct_gap_at": "zone-boundary point k = (0.5, 0.5, 0)", "band_gap_with_spin_orbit_eV": null, "sizes_of_the_largest_moments_within_atomic_spheres_μB": {"Cu": 0.42}}, "ground_state": {"method": "r²SCAN", "program": "dft", "energy_above_hull_meV_per_atom": 93, "band_gap_eV": 0.0, "band_gap_with_spin_orbit_eV": 0.0, "magnetic_order": "ferromagnetic", "kind_of_order_is_decided_in_this_method": false}, "notes_on_the_results": {"notes": ["Both edges belong to the minority spin.", "The remaining notes are on the crystal's structure and ground state.", "The magnetic order is undecided, since the lowest states are too close to rank with confidence.", "The ground state's Fermi level lies about 0.2 eV above a gap of about 1.0 eV, with 1 electron between them for every 12 atoms, and about 0.2 eV below a gap of about 0.7 eV, with 1 hole between them for every 12 atoms."]}, "run_times": {"this_property": ["HSE06 single point with band energies, 3 runs (12 atoms, 90 k-points, bands at 7 k-points, spin-polarised): 97 s to 2.2 min each on 16 vCPUs (Intel Xeon), summing to 5.6 min.", "PBEsol+U single point, 2 runs (12 atoms, 18 k-points, spin-polarised): 9 to 10 s each on 4 vCPUs (Intel Xeon).", "PBEsol+U search for the lowest filling of the orbitals (12 atoms, 18 k-points, spin-polarised, light settings): 12 s on 4 vCPUs (Intel Xeon).", "Together these used 91 vCPU-minutes."]}}